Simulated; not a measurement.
{"formula": "Sc2CrSbO8", "space_group": "Cmmm", "property": "effective masses", "method": {"name": "r²SCAN+U without spin–orbit coupling or phonons, as the bare bands' conductivity masses, averaged over each edge's carriers at 300 K", "program": "The DFT code and BoltzTraP2 26.3.1"}, "notes": ["A carrier's mass is the harmonic mean over directions.", "The distance to the next band is the least at one k-point, among the states within 0.1 eV of the edge.", "A density-of-states mass is that of one band with both spins which would hold as many carriers.", "The moments are held in their order, which a real crystal may have lost at 300 K. Another order, even of nearly the same energy, can halve or double a heavy mass.", "These masses can depend strongly on the U, and with the same U two codes differed by a quarter in one of our tests. Real carriers in such a crystal may hop as small polarons, which are left out.", "Coordinates of k are in the reciprocal axes of the conventional cell.", "The remaining notes are on the crystal's structure and ground state.", "r²SCAN+U can choose the wrong magnetic order, or give one to a crystal that really has none."], "caution": "Some of these results are doubtful; see the notes after them.", "structure": {"cell": {"a": 6.514, "b": 6.727, "c": 6.159}, "sites": [["Sc", "4k", 0, 0, 0.2486], ["Cr", "2b", 0.5, 0, 0], ["Sb", "2c", 0.5, 0, 0.5], ["O", "4g", 0.2269, 0, 0], ["O", "4h", 0.2017, 0, 0.5], ["O", "8n", 0, 0.3141, 0.2423]], "relaxed_in": "r²SCAN+U (U = 1 eV on Cr)", "starting_structure": "a calculated one from the Alexandria database"}, "values": {"electron_mass_mₑ": 3.2, "electron_masses_by_direction_mₑ": {"along a": 1.7, "along b": 4.9, "along c": 8.6}, "electron_density_of_states_mass_mₑ": 2.4, "effective_density_of_conduction_states_at_300_K_per_cm3": 9e+19, "conduction_bottom_at": "zone-boundary point k = (0, 1, 0)", "distance_to_the_next_conduction_band_of_its_spin_eV": 0.41, "distance_to_the_conduction_bottom_of_the_other_spin_eV": 1.24, "hole_mass_mₑ": 2.0, "hole_masses_by_direction_mₑ": {"along c": 1.6, "along b": 2.1, "along a": 2.5}, "hole_density_of_states_mass_mₑ": 1.3, "effective_density_of_valence_states_at_300_K_per_cm3": 3.5e+19, "valence_top_at": "Γ", "distance_to_the_next_valence_band_of_its_spin_eV": 0.5, "distance_to_the_valence_top_of_the_other_spin_eV": 0.11}, "ground_state": {"method": "r²SCAN+U", "program": "dft", "energy_above_hull_meV_per_atom": 99, "magnetic_order": "ferromagnetic", "kind_of_order_is_decided_in_this_method": false}, "notes_on_the_results": {"notes": ["The gap of these bands, 0.41 eV, is well under HSE06's, 1.57, but HSE06 can overstate the gaps of such compounds, so either may be the nearer.", "The real crystal may be a metal, without these band edges.", "The remaining notes are on the crystal's structure and ground state.", "The magnetic order is undecided, since the lowest states are too close to rank with confidence.", "The gap depends on the order: in r²SCAN+U and on the same k-points, another state, with opposed spins and no net moment, has a gap that is 0.09 eV wider.", "In our tests on oxides of tetravalent or pentavalent Cr, so narrow a gap in r²SCAN with a U was typically a quarter of HSE06's. So it may be several times too narrow, though the only one that we could set against measurement was too wide."], "on_the_method": {"known_error": "We have no test on magnets or on bands as narrow as its electrons', whose masses depend strongly on the functional and the U, and whose real carriers often hop as small polarons."}}, "run_times": {"this_property": ["r²SCAN+U single point with band energies, 5 runs (12 atoms, 288 k-points, spin-polarised): from 11 s (bands at 80 k-points) to 61 s (bands at 320 k-points) on 16 vCPUs, summing to 2.0 min.", "BoltzTraP2, band interpolation and Boltzmann transport (12 atoms, 4 bands, 440 irreducible k-points): 5 s on 4 vCPUs (AMD EPYC).", "Together these used 32 vCPU-minutes."]}}